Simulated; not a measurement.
{"formula": "CuHg2InS4", "space_group": "Pmn2_1", "property": "point defect", "of": {"defect": "In vacancy"}, "method": {"name": "r²SCAN supercell at one k-point, searched from several starting structures in PBEsol, corrected for its size, and set against HSE06's band edges", "program": "VASP 6.6.1, with our DFT code for the band edges and the permittivity, and pydefect 0.10.1 for the correction", "known_error": "This sort of defect wasn't checked systematically, but donors' levels deeper than 0.1 eV were 0.4 eV from measured ones on average, and anion vacancies' 0.6 eV; formation energies were 0.5 eV off for Schottky and Frenkel pairs, nearly all in halides, and a like calculation of neutral oxygen vacancies was 0.8 eV off; those tests had no host whose gap r²SCAN closes."}, "notes": ["Charges from +1 to −3 were calculated, in a supercell of 48 atoms whose images lie 9.7 Å apart. There, at one mean-value k-point, away from Γ, VASP relaxed 34 defect structures with PBEsol, and then, with r²SCAN, the best at each charge that the defect held. A relaxation stops, often at its first step in the second functional, once it is predicted to gain under 4 meV more in the first or 8 meV in the second, and that gain is counted. One that runs out of steps may have up to 50 meV left. The size correction (after Kumagai and Oba) uses a static permittivity of 15.2 to 17.7 by axis, from our DFT code's perturbation theory with r²SCAN. That functional gives this crystal next to no gap, so the permittivity is a rough one, from a coarse k-mesh that avoids the points of high symmetry.", "At a charge of −1 or above, the vacancy's holes can bond the anions around it in many ways. So further starting structures brought those anions together, or moved one towards the empty site. The most promising new structures, if any, were also relaxed in r²SCAN, and count where it finds them clearly lower. A still lower one isn't ruled out.", "The remaining notes are on the crystal's structure and ground state.", "r²SCAN puts Cu's and Ag's filled d levels too high, so such a compound's gap is typically 0.6 to 1.1 eV too narrow, and can close."], "caution": "Some of these results are doubtful; see the notes after them.", "values": {"host_band_gap_eV": 0.72, "stable_charges": null, "transition_levels": [{"charges": "+1/-1", "above_valence_band_eV": null, "below_conduction_band_eV": null}, {"charges": "-1/-3", "above_valence_band_eV": null, "below_conduction_band_eV": null}], "formation_energy_with_fermi_level_at_valence_band_top_eV": {"+1": 2.11, "-1": null, "-3": 3.98}, "formation_energy_with_fermi_level_in_mid_gap_eV": null, "growth_for_these_energies": {"favours_the_defect": "most", "chemical_potentials_from_elements_at_0_K_eV": {"In": -1.72}, "in_equilibrium_with": ["the phases into which the crystal would decompose, in its place", "solid HgS from the Materials Project", "solid CuInS₂ from the Materials Project", "solid Cu₂InS₃ from Alexandria", "solid HgIn₂S₄ from the Materials Project"]}, "opposite_growth": {"chemical_potentials_from_elements_at_0_K_eV": {"In": -1.29}, "in_equilibrium_with": ["the phases into which the crystal would decompose, in its place", "elemental Hg", "solid HgS from the Materials Project", "solid HgIn₂S₄ from the Materials Project"], "adds_to_formation_energy_eV": 0.43}}, "structure": {"cell": {"a": 8.022, "b": 7.059, "c": 6.648}, "sites": [["Cu", "2a", 0, 0.1621, 0], ["Hg", "4b", 0.2488, 0.3318, 0.4942], ["In", "2a", 0, 0.8377, 0.4979], ["S", "2a", 0, 0.1577, 0.6538], ["S", "2a", 0, 0.8601, 0.1239], ["S", "4b", 0.2359, 0.3202, 0.1069]], "relaxed_in": "r²SCAN", "starting_structure": "a calculated one from the Alexandria database"}, "ground_state": {"method": "r²SCAN", "program": "our DFT code", "energy_above_hull_meV_per_atom": 15, "magnetic_order": "none"}, "notes_on_the_results": {"notes": ["Aligned by the mean electrostatic potential, HSE06's valence-band top lies 0.53 eV below r²SCAN's, and its conduction-band bottom 0.18 eV above r²SCAN's, whose gap is 0.01 eV with the supercell's settings. Since its bands meet or nearly do, r²SCAN's edges needn't be the same states as HSE06's, so whatever rests on them is rough. Spin–orbit coupling is left out, and may narrow that gap by up to a few tenths of an eV. Unless it is said below, a deep level stays put while those edges move, so its depth changes by that edge's shift.", "At a charge of −3, its 4 nearest S (at first 2.49 Å away) move about 0.15 Å inwards. At a charge of −1, one S atom nearby moves 1.1 Å towards the site, and then has 1 S at 2.06 Å, while one other S atom moves 1.1 Å towards the site. At a charge of +1, one S atom nearby moves 3.1 Å, into the empty site, and then has 2 S at 2.14 to 2.26 Å.", "These energies put the crystal 15 meV per atom above its competing phases of other formulas, which is within the functional's error, so it is taken as level with them, which narrows the chemical potentials' range or fixes them.", "This method gives each carrier all of its band edge's move from r²SCAN to HSE06, or none of it, though a carrier may really take a part. Carriers in a wide orbital are given all of it, which raises the calculated state by 0.5 eV at a charge of 0 and 0.5 eV at −2, and may be too much. So the energy at a charge of 0 or −2 turns on that, and isn't settled. That leaves the list of stable charges, the formation energy in mid-gap and the levels (+1/−1) and (−1/−3) unsettled.", "With the Fermi level at the conduction-band bottom, Hg on In's site and a distant vacancy of Hg together seem to cost less, so there this vacancy may turn into such a pair. With the Fermi level at the conduction-band bottom, Cu on In's site and a distant vacancy of Cu together seem to cost less, so there this vacancy may turn into such a pair.", "The size correction reaches 1.7 eV, so the energy at a charge of −3 is less sure. Only the nearest neighbours are listed, so longer bonds may be left out.", "Separate calculations, on this crystal or similar ones, suggest that, at a charge of 0, −1, −2 or −3, the vacancy may have a lower structure than this search found, in which an atom of another element has left its own site for the empty one. So the values that this is estimated to change most aren't given, and others may be off by some tenths of an eV. The other values and notes are for the structures that were found, which may persist behind a barrier that wasn't calculated.", "At some charges this defect may be lower with a carrier that traps itself beside it, since such a trap wasn't sought at every charge. So the values that this is likeliest to change aren't given, and the others are for the structures that were found."]}, "run_times": {"this_property": ["Our DFT code, r²SCAN single point (16 atoms, 36 k-points): 11 s on 4 vCPUs (AMD EPYC 9R45).", "Our DFT code, HSE06 single point, 2 runs (16 atoms, 54 k-points): 1.8 to 2.6 min each on 16 vCPUs (AMD EPYC).", "Our DFT code, HSE06 single point with band energies (16 atoms, 54 k-points, bands at 4 k-points): 7.6 min on 16 vCPUs (AMD EPYC).", "Our DFT code, r²SCAN single point with band energies (16 atoms, 54 k-points, bands at 4 k-points): 28 s on 4 vCPUs (Intel Xeon 6975P-C).", "Our DFT code, r²SCAN DFPT permittivity and Born charges with their ground state (16 atoms, 36 k-points): 22 min on 4 vCPUs (AMD EPYC 9R45).", "Our DFT code, r²SCAN DFPT Γ-point phonons with their ground state (16 atoms, 36 k-points): 38 min on 16 vCPUs (AMD EPYC).", "pydefect, finite-size charge corrections, 44 runs: 2 to 5 s each on 4 vCPUs, summing to 99 s.", "Its runs, timed or not, include those on the perfect crystal, and any on an element, but not those behind its hull of competing phases."]}}